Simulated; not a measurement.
{"formula": "CsTbCdSe3", "space_group": "Cmcm", "property": "formation and cohesive energy", "units": {"formation energy": "eV per atom"}, "notes": ["The measured volume is a single paper's, mostly at room temperature, and other papers' can differ from it by 1 or 2%.", "These energies are for 0 K, without zero-point motion, and without spin–orbit coupling unless their method names it.", "The starting structure is a measured one from the Crystallography Open Database, with 12 atoms in the primitive cell.", "Our PAW files hold the 4f electrons of Tb in the core, as those of a trivalent ion, so its 4f moments and levels are left out unless a method treats that shell by name.", "A method without structure_from relaxed the crystal itself. Its time sums all of its runs on this crystal, with any search of magnetic orders. A method with structure_from starts from that ground state, whose runs its time leaves out, and so does one with relaxed_again_from, which then relaxes the crystal by its own method. Runs on elements and free atoms, which many crystals share, are mostly left out too. Machines differ, so like runs' times can differ severalfold. K-points are counted before symmetry."], "calculated": {"the local density approximation": [{"method": "LDA", "program": "our DFT code", "notes": ["Its PAW files were made for PBE, and in tests two programs' LDA formation energies typically differed by 0.01 eV per atom, and by 0.02 in oxides."], "values": {"formation energy": -1.378}, "volume_above_measured_percent": -6.7, "vCPU_hours": 0.13, "longest_run": "Our DFT code, LDA relaxation (12 atoms, 48 k-points, 6 steps): 39 s on 4 vCPUs (AMD EPYC)"}], "GGAs": [{"method": "AM05", "program": "VASP 6.6.1", "values": {"formation energy": -1.355}, "volume_above_measured_percent": 1.5}, {"method": "BLYP", "program": "our DFT code", "values": {"formation energy": -1.417}, "volume_above_measured_percent": 14.1, "vCPU_hours": 0.19, "longest_run": "Our DFT code, BLYP relaxation (12 atoms, 24 k-points, 8 steps): 55 s on 4 vCPUs (AMD EPYC)"}, {"method": "PBE", "program": "VASP 6.6.1", "values": {"formation energy": -1.378}, "volume_above_measured_percent": 5.7}, {"method": "PBE", "program": "our DFT code", "values": {"formation energy": -1.378}, "volume_above_measured_percent": 5.8, "vCPU_hours": 0.14, "longest_run": "Our DFT code, PBE relaxation (12 atoms, 24 k-points, 7 steps): 50 s on 4 vCPUs (AMD EPYC)"}, {"method": "PBEsol", "program": "our DFT code", "values": {"formation energy": -1.367}, "volume_above_measured_percent": -1.7, "vCPU_hours": 0.12, "longest_run": "Our DFT code, PBEsol relaxation (12 atoms, 24 k-points, 7 steps): 40 s on 4 vCPUs (AMD EPYC)"}, {"method": "PBEsol", "program": "VASP 6.6.1", "values": {"formation energy": -1.366}, "volume_above_measured_percent": -1.7}, {"method": "revPBE", "program": "our DFT code", "values": {"formation energy": -1.346}, "volume_above_measured_percent": 11.5, "vCPU_hours": 0.13, "longest_run": "Our DFT code, revPBE relaxation (12 atoms, 24 k-points, 7 steps): 46 s on 4 vCPUs (AMD EPYC)"}, {"method": "RPBE", "program": "our DFT code", "values": {"formation energy": -1.338}, "volume_above_measured_percent": 13.2, "vCPU_hours": 0.25, "longest_run": "Our DFT code, RPBE relaxation (12 atoms, 24 k-points, 7 steps): 50 s on 4 vCPUs (AMD EPYC)"}], "GGAs with dispersion forces": [{"method": "BEEF-vdW", "program": "VASP 6.6.1", "values": {"formation energy": -1.391}, "volume_above_measured_percent": 7.5}, {"method": "optB86b-vdW", "program": "VASP 6.6.1", "values": {"formation energy": -1.406}, "volume_above_measured_percent": -0.6}, {"method": "optB88-vdW", "program": "VASP 6.6.1", "values": {"formation energy": -1.437}, "volume_above_measured_percent": 1.1}, {"method": "PBE+D3", "program": "our DFT code", "values": {"formation energy": -1.372}, "volume_above_measured_percent": -0.7, "vCPU_hours": 0.13, "longest_run": "Our DFT code, PBE+D3 relaxation (12 atoms, 24 k-points, 7 steps): 46 s on 4 vCPUs (AMD EPYC)"}, {"method": "rev-vdW-DF2", "program": "VASP 6.6.1", "values": {"formation energy": -1.393}, "volume_above_measured_percent": -0.2}, {"method": "revPBE+D3", "program": "our DFT code", "values": {"formation energy": -1.348}, "volume_above_measured_percent": -1.0, "vCPU_hours": 0.13, "longest_run": "Our DFT code, revPBE+D3 relaxation (12 atoms, 24 k-points, 7 steps): 44 s on 4 vCPUs (AMD EPYC)"}, {"method": "rVV10", "program": "VASP 6.6.1", "values": {"formation energy": -1.363}, "volume_above_measured_percent": 2.6}, {"method": "vdW-DF-cx", "program": "VASP 6.6.1", "values": {"formation energy": -1.393}, "volume_above_measured_percent": -1.8}, {"method": "vdW-DF2", "program": "VASP 6.6.1", "values": {"formation energy": -1.411}, "volume_above_measured_percent": 11.0}, {"method": "vdW-DF3-opt2", "program": "VASP 6.6.1", "values": {"formation energy": -1.39}, "volume_above_measured_percent": -1.3}], "meta-GGAs": [{"method": "LAK", "program": "VASP 6.6.1", "values": {"formation energy": -1.569}, "volume_above_measured_percent": 6.2}, {"method": "MS2", "program": "VASP 6.6.1", "values": {"formation energy": -1.439}, "volume_above_measured_percent": 1.5}, {"method": "revTPSS", "program": "VASP 6.6.1", "notes": ["In our tests this functional took one or more elements, which it isn't run on, to energies that seem too low by over 0.1 eV per atom. A compound could do the same."], "values": {"formation energy": -1.43}, "volume_above_measured_percent": 2.1}, {"method": "r²SCAN", "program": "our DFT code", "values": {}, "volume_above_measured_percent": 3.1, "vCPU_hours": 0.12, "longest_run": "Our DFT code, r²SCAN single point with band energies (12 atoms, 24 k-points, bands at 8 k-points): 23 s on 4 vCPUs (AMD EPYC)"}, {"method": "r²SCAN", "program": "VASP 6.6.1", "values": {}, "volume_above_measured_percent": 3.0}, {"method": "r²SCAN+D3", "program": "our DFT code", "values": {}, "volume_above_measured_percent": 0.1, "vCPU_hours": 0.15, "longest_run": "Our DFT code, r²SCAN+D3 relaxation (12 atoms, 24 k-points, 5 steps): 22 s on 4 vCPUs (AMD EPYC)"}, {"method": "r²SCAN+D4", "program": "our DFT code", "values": {}, "volume_above_measured_percent": 1.2, "vCPU_hours": 0.12, "longest_run": "Our DFT code, r²SCAN+D4 relaxation (12 atoms, 24 k-points, 5 steps): 23 s on 4 vCPUs (AMD EPYC)"}, {"method": "r²SCAN+rVV10", "program": "our DFT code", "values": {}, "volume_above_measured_percent": -0.4, "vCPU_hours": 0.12, "longest_run": "Our DFT code, r²SCAN+rVV10 single point with band energies (12 atoms, 24 k-points, bands at 8 k-points): 24 s on 4 vCPUs (AMD EPYC)"}, {"method": "SCAN", "program": "VASP 6.6.1", "values": {"formation energy": -1.559}, "volume_above_measured_percent": 1.7}], "hybrid functionals": [{"method": "B3LYP", "program": "our DFT code", "values": {"formation energy": -1.593}, "volume_above_measured_percent": 10.7, "vCPU_hours": 3.1, "longest_run": "Our DFT code, B3LYP relaxation (12 atoms, 20 k-points, 7 steps): 9.4 min on 16 vCPUs (AMD EPYC)"}, {"method": "HSE06", "program": "our DFT code", "values": {"formation energy": -1.551}, "volume_above_measured_percent": 4.1, "vCPU_hours": 1.4, "longest_run": "Our DFT code, HSE06 relaxation (12 atoms, 20 k-points, 4 steps): 3.3 min on 16 vCPUs (AMD EPYC)"}, {"method": "HSE06+D3", "program": "our DFT code", "values": {"formation energy": -1.583}, "volume_above_measured_percent": -4.4, "vCPU_hours": 4.3, "longest_run": "Our DFT code, HSE06+D3 relaxation (12 atoms, 20 k-points, 6 steps): 11 min on 16 vCPUs (Intel Xeon)"}, {"method": "HSEsol", "program": "our DFT code", "values": {"formation energy": -1.562}, "volume_above_measured_percent": -1.0, "vCPU_hours": 1.7, "longest_run": "Our DFT code, HSEsol relaxation (12 atoms, 20 k-points, 6 steps): 4.8 min on 16 vCPUs (AMD EPYC)"}, {"method": "PBE0", "program": "our DFT code", "values": {}, "volume_above_measured_percent": 3.8, "vCPU_hours": 2.7, "longest_run": "Our DFT code, PBE0 relaxation (12 atoms, 20 k-points, 4 steps): 7.0 min on 16 vCPUs (AMD EPYC)"}, {"method": "r²SCAN0", "program": "our DFT code", "values": {"formation energy": -1.713}, "volume_above_measured_percent": 2.7, "vCPU_hours": 2.1, "longest_run": "Our DFT code, r²SCAN0 relaxation (12 atoms, 20 k-points, 4 steps): 6.2 min on 16 vCPUs (AMD EPYC)"}, {"method": "r²SCANh", "program": "our DFT code", "values": {"formation energy": -1.656}, "volume_above_measured_percent": 2.9, "vCPU_hours": 1.3, "longest_run": "Our DFT code, r²SCANh relaxation (12 atoms, 20 k-points, 4 steps): 3.3 min on 16 vCPUs (AMD EPYC)"}]}, "without_a_value": [{"methods": ["HSE06 in VASP"], "why": "Our set-up doesn't run it."}, {"methods": ["r²SCAN in ABINIT"], "why": "Our set-up doesn't run it."}, {"methods": ["r²SCAN-L in VASP"], "why": "Our set-up doesn't run it."}, {"methods": ["OFR2 in VASP"], "why": "Our set-up doesn't run it."}], "notes_on_the_results": {"notes_on_several_methods": [{"methods": ["r²SCAN", "r²SCAN+D3", "r²SCAN+D4", "r²SCAN+rVV10"]}]}}